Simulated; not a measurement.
{"formula": "P2O5", "space_group": "Fdd2", "property": "point defect", "of": {"defect": "O vacancy", "site": ["O", "16b", 0.0842, 0.3062, 0.0188]}, "method": {"name": "r²SCAN supercell at one k-point, searched from several starting structures in PBEsol, corrected for its size, and set against HSE06's band edges", "program": "VASP 6.6.1, with our DFT code for the band edges and the permittivity, and pydefect 0.10.1 for the correction", "known_error": "Seven anion vacancies' levels were 0.6 eV from measured ones on average; formation energies were 0.5 eV off for Schottky and Frenkel pairs, nearly all in halides, and a like calculation of neutral oxygen vacancies was 0.8 eV off."}, "notes": ["The remaining notes are on the crystal's structure and ground state.", "A real form can lie above another if it is made at high pressure or temperature. DFT can also misrank two forms, as r²SCAN puts rutile above anatase, and hcp Co above bcc.", "The gap in r²SCAN is typically 20 to 30% too narrow, by our tests."], "caution": "Some of these results are doubtful; see the notes after them.", "structure": {"cell": {"a": 8.137, "b": 16.367, "c": 5.32}, "sites": [["P", "16b", 0.0802, 0.0753, 0], ["O", "8a", 0, 0, 0.1431], ["O", "16b", 0.0709, 0.3637, 0.4746], ["O", "16b", 0.0842, 0.3062, 0.0188]], "relaxed_in": "r²SCAN", "starting_structure": "a measured one from the Crystallography Open Database"}, "values": {"host_band_gap_eV": 7.62, "stable_charges": [2, 0], "further_charges_may_be_stable": true, "transition_levels": [{"charges": "+2/0", "above_valence_band_eV": 2.28, "below_conduction_band_eV": 5.34}], "formation_energy_with_fermi_level_at_valence_band_top_eV": {"+2": -4.23, "+1": -1.8, "0": 0.33}, "formation_energy_with_fermi_level_in_mid_gap_eV": 0.33, "growth_for_these_energies": {"favours_the_defect": "most", "chemical_potentials_from_elements_at_0_K_eV": {"O": -2.96}, "in_equilibrium_with": ["elemental P"]}, "opposite_growth": {"chemical_potentials_from_elements_at_0_K_eV": {"O": -1.1}, "in_equilibrium_with": ["O₂ gas at 1000 K and 1 bar"], "adds_to_formation_energy_eV": 1.86}, "capture_of_a_carrier": {"charge_before": 2, "captures": "electron", "zero_phonon_line_eV": 5.2, "relaxation_energy_eV": 3.07, "mean_phonon_energy_meV": 44, "huang_rhys_factor": 69.4, "classical_barrier_to_nonradiative_capture_eV": 0.37, "emission_peak_if_radiative_eV": 2.12, "emission_width_at_300_K_eV": 1.04}}, "ground_state": {"method": "r²SCAN", "program": "our DFT code", "energy_above_hull_meV_per_atom": 7, "magnetic_order": "none"}, "notes_on_the_results": {"notes": ["Charges from +2 to 0 were calculated, in a supercell of 84 atoms whose images lie 10.6 Å apart. There, at one mean-value k-point, away from Γ, VASP relaxed eight defect structures with PBEsol, and then, with r²SCAN, the best at each charge that the defect held. A relaxation stops, often at its first step in the second functional, once it is predicted to gain under 4 meV more in the first or 8 meV in the second, and that gain is counted. One that runs out of steps may have up to 50 meV left. The size correction (after Kumagai and Oba) uses a static permittivity of 3.5 to 5.6 by axis. Of three sites it is on the one that is lowest at a charge of +2, by 0.90 and 4.77 eV in PBEsol. Its other charges were started only there, and on another site its levels may differ.", "Aligned by the mean electrostatic potential, HSE06's valence-band top lies 0.85 eV below r²SCAN's, and its conduction-band bottom 0.42 eV above r²SCAN's, whose gap is 6.34 eV with the supercell's settings. Unless it is said below, a deep level stays put while those edges move, so its depth changes by that edge's shift.", "The level (+2/0) takes more than one electron at once (negative U), and there the charge +1 lies 0.14 eV higher.", "At a charge of +2, one P atom nearby moves 1.6 Å away from the site, and then has 4 O at 1.51 to 1.60 Å. At a charge of 0, its nearest P (at first 1.45 Å away) moves about 0.15 Å inwards.", "At a charge of +2 the defect can capture an electron from the conduction-band bottom, which frees 5.20 eV. The atoms then move, by 6.5 amu^½ Å in mass-weighted distance, and give 3.07 eV to phonons, so the emission peaks at 2.12 eV. Of that relaxation, 0.29 eV is the correction for the cell's size, mostly for the ions' polarisation beyond it. The motion and its forces are only those within the cell. By the forces that set off that motion, the phonons' mean energy is 44 meV, and so the Huang–Rhys factor is 69. That makes the band 0.87 eV wide at half its height in the cold, and 1.04 eV at 300 K. The two states' parabolas cross 0.37 eV up, which is the classical barrier to capture without light. Any error in HSE06's gap passes into these energies. This capture is at the level (+2/+1), 2.42 eV above the valence-band top and 5.20 eV below the conduction-band bottom. That isn't among the levels above, since the state at a charge of +1 misses being stable by 0.14 eV where it comes nearest. In that state, with one unpaired electron and 47% of the atoms' spin on one P, one P atom nearby moves 1.5 Å away from the site, and then has 3 O at 1.56 to 1.58 Å. Stiff modes rule the phonons' mean energy, so the Huang–Rhys factor is a lower bound. The electron is taken from its band's edge, though by this method it first traps itself in this crystal, by 1.80 eV, which would lower the zero-phonon line by as much. In our tests in GaN, this method's emission peaks were 0.15 to 0.9 eV too low.", "No run was made at a negative charge, since the search stops where PBEsol shows no level of the defect's own for more electrons, so such a state isn't ruled out.", "O₂ is taken as no richer than at 1000 K and 1 bar, and all else is at 0 K. With the Fermi level less than 2.11 eV above the valence-band top its energy is below zero, so it would form until it had pushed the Fermi level back.", "Only the nearest neighbours are listed, so longer bonds may be left out. HSE06 often makes so wide a gap too narrow, by a few tenths of an eV or, in the widest, by over 2 eV, so levels may lie further from one edge or both than is given, and one just inside the true gap may be missed. The edges' error also passes into the formation energies of charged states, and of those with a shallow or localised carrier.", "The remaining notes are on the crystal's structure and ground state.", "The crystal lies 7 meV per atom above another structure of this formula, a measured one (COD 2003536) in space group Pnma, whose strongest bonds, judged by their lengths, form layers."]}, "run_times": {"this_property": ["Our DFT code, r²SCAN single point (14 atoms, 48 k-points): 12 s on 4 vCPUs (AMD EPYC).", "Our DFT code, HSE06 single point with band energies (14 atoms, 32 k-points, bands at 1 k-point): 31 s on 16 vCPUs (AMD EPYC).", "Our DFT code, r²SCAN single point with band energies (14 atoms, 96 k-points, bands at 4 k-points): 17 s on 4 vCPUs (AMD EPYC).", "Our DFT code, r²SCAN DFPT Γ-point phonons, permittivity and Born charges with their ground state (14 atoms, 48 k-points, further k-points of its own for the field's response): 18 s on 16 vCPUs (AMD EPYC).", "pydefect, finite-size charge corrections, 10 runs: 2 s each on 4 vCPUs (Intel Xeon), summing to 20 s.", "Its runs, timed or not, include those on the perfect crystal, and any on an element, but not those behind its hull of competing phases."]}}